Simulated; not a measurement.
{"formula": "NaAgUSe3", "space_group": "Cmcm", "property": "Bader charges", "method": {"name": "r²SCAN+rVV10, with Bader's analysis of the density", "program": "our DFT code", "known_error": "In our tests on over 100 crystals, our DFT code's and VASP's mean charges of an element differed by 0.01 e in the median, and by about 0.3 e at most, in perchlorates, where our DFT code's match a calculation with all the electrons."}, "notes": ["A Bader charge is not an oxidation state: in a salt it's usually smaller, and in an alloy it also counts how the atoms share the space.", "Our own script averages the atoms' charges, and gives any maximum of the density on a bond between two like atoms of a non-metal or metalloid to those atoms.", "The values leave out spin–orbit coupling.", "The remaining notes are on the crystal's structure and ground state.", "A partly filled 5f shell has several states in r²SCAN, and a calculation can end in one that is up to 0.1 eV per atom above the lowest, with another gap and another ranking of the magnetic orders.", "The ground state's moments on uranium are the spins alone, without the orbital moments that spin–orbit coupling brings. The real moments on uranium, and their order, may be quite different, or they may vanish.", "r²SCAN puts the filled 5f levels of uranium too high and the empty ones too low, so the real gap may be much wider than r²SCAN's.", "r²SCAN+rVV10 can choose the wrong magnetic order, or give one to a crystal that really has none."], "caution": "The crystal's structure or ground state is in some doubt; see the notes after the results.", "structure": {"cell": {"a": 4.185, "b": 13.396, "c": 10.801}, "sites": [["Na", "4c", 0, 0.2485, 0.25], ["Ag", "4c", 0, 0.5346, 0.25], ["U", "4a", 0, 0, 0], ["Se", "4c", 0, 0.9142, 0.25], ["Se", "8f", 0, 0.3606, 0.5507]], "relaxed_in": "r²SCAN+rVV10", "starting_structure": "a calculated one from the Open Quantum Materials Database"}, "values": {"mean_charges_e": {"Na": 0.88, "Ag": 0.12, "U": 1.96, "Se": -0.99}, "mean_basin_volumes_Å3": {"Na": 10.7, "Ag": 20.5, "U": 20.6, "Se": 33.2}}, "ground_state": {"method": "r²SCAN+rVV10", "program": "our DFT code", "energy_above_hull_meV_per_atom": 14, "magnetic_order": "antiferromagnetic"}, "notes_on_the_results": {"notes": ["The remaining notes are on the crystal's structure and ground state.", "In its magnetic order, a distortion strains the crystal by up to 0.3% and shifts atoms by up to 0.01 Å, which is averaged out in the structure that is given."]}, "run_times": {"this_property": ["Our DFT code, r²SCAN+rVV10 single point with Bader charges (24 atoms, 72 k-points, spin-polarised): 5.6 min on 16 vCPUs (AMD EPYC)."]}}